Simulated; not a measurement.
{"formula": "Ba3Sn2VO9", "space_group": "C2/m", "property": "magnetic ground state among collinear orders", "method": {"name": "r²SCAN+U (U = 1 eV on V)", "program": "dft", "known_error": "On oxides and halides with a U in our tests, it told rightly whether a magnet has a net moment or is an antiferromagnet in 158 of 184, missed measured ordered moments by 0.3 μB on average, and gave an order to 10 of 11 that really have none. Its competing phases and elements may have used any of our builds. Put on one zero, their energies agreed within 0.13 meV per atom in nine of ten, but about one magnetic run in fifty ended in another state."}, "notes": ["The moments are spins alone, and a site's is that within a sphere whose radius is about 0.4 of its atom's shortest bond.", "A label such as O3 counts that element's sites, in the structure's order.", "The values with spin–orbit coupling rest on a further run, with no atom moved and the spins started along c. All the others leave it out.", "A U can give moments to a compound with one d electron that really has none, as it does the metal SrVO₃, and VO₂, whose ions really pair.", "With a U, an order of the d orbitals can distort a crystal far more than it really does."], "caution": "Some of these results are doubtful; see the notes after them.", "values": {"magnetic_order": "antiferromagnetic", "kind_of_order_is_decided_in_this_method": true, "net_moment_μB_per_formula_unit": 0.0, "site_moments_μB": {"V": [0.81, -0.81], "O3": [0.04, -0.04]}, "with_spin_orbit": {"sizes_of_spin_moments_μB": {"V": 0.81}}, "without_it_on_the_same_k_points": {"sizes_of_spin_moments_μB": {"V": 0.81}}, "list_of_orders": [{"order": "the ground state's order (spins opposed in half of the V–V pairs at 5.75 Å, all at 5.79 Å and none at 7.06 Å)", "energy_meV_per_magnetic_atom": -1.3}, {"order": "spins opposed in half of the V–V pairs at 5.75 Å, all at 5.79 Å and all at 7.06 Å", "energy_meV_per_magnetic_atom": -1.2}, {"order": "parallel spins", "energy_meV_per_magnetic_atom": 0}, {"order": "spins opposed in none of the V–V pairs at 5.75 Å, none at 5.79 Å and all at 7.06 Å", "energy_meV_per_magnetic_atom": 0.0}, {"order": "spins opposed in all of the V–V pairs at 5.75 Å, none at 5.79 Å and all at 7.06 Å", "energy_meV_per_magnetic_atom": 0.1}]}, "structure": {"cell": {"a": 9.933, "b": 5.789, "c": 7.057, "beta": 90.83}, "sites": [["Ba", "2a", 0, 0, 0], ["Ba", "4i", 0.3349, 0, 0.3358], ["Sn", "4i", 0.3329, 0, 0.8284], ["V", "2c", 0, 0, 0.5], ["O", "2b", 0, 0.5, 0], ["O", "4e", 0.25, 0.25, 0], ["O", "4i", 0.1541, 0, 0.6599], ["O", "8j", 0.0856, 0.2459, 0.3395]], "relaxed_in": "r²SCAN+U (U = 1 eV on V)", "starting_structure": "a calculated one from the Alexandria database"}, "ground_state": {"method": "r²SCAN+U", "program": "dft", "energy_above_hull_meV_per_atom": 60}, "notes_on_the_results": {"notes": ["By their coarse meshes of k-points, the list's energies can be several meV off.", "The crystal's relaxation began in space group P-3m1 with 15 atoms in the primitive cell, and didn't keep that symmetry.", "Spins are opposed in half of the V–V pairs at 5.75 Å and in all at 5.79 Å. The spins form alternating (1 −1 0) layers, 5.0 Å apart.", "This is the lowest state found from seven collinear starts. The list's distances and energies, per V, are from rougher runs with fewer k-points, on the structure relaxed from parallel spins. With the full k-points, and relaxed only where that promised a gain, this state lies 1.2 meV per V below parallel spins. Relaxing this order promised next to no gain, so its structure is the one to which the parallel start relaxed. The list leaves out further states, from +0.1 up.", "The electrons with a U may settle in several states, and this is the lowest that a search found in this cell. The orbitals with a U have less symmetry than the starting structure, and the atoms were free to follow. A run that starts from free atoms' orbitals, with high parallel spins, ends instead in a metal. That lies 15 meV per atom above the lowest state that a search of the orbitals finds, with both on a starting guess that a learned potential had relaxed and DFT hadn't."]}}